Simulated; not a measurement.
{"material": "amorphous SiO₂/largely crystalline HfO₂ with an oxide layer of 75% Ta and 25% Mg", "family": "dipole layers between amorphous silica and largely crystalline hafnia", "design": {"dopant": "Mg", "codopant": "Ta", "share": 75}, "added_cations_1e14_per_cm2": {"Mg": 1.81, "Ta": 5.44}, "method": "Learned potentials made this structure. NEP89 quenched the two films, and PET-MAD relaxed them, and then, with every mass set to 25 u, melted the middle of the stack at 5000 K, held it at 3200 K for 4.5 ps, cooled it to 1400 K in 9 ps and then to 100 K, and relaxed it. r²SCAN at 500 eV (PAW, Γ point, dipole correction) then relaxed it for up to 12 steps, towards 0.12 eV/Å. Atoms tagged 0 stayed where the potentials put them, and those tagged 2 moved as one body. The undoped stacks' and crystalline oxides' values were calculated beforehand in the DFT code, with the same PAW files. A threshold shift is the vacuum step of a blank, which is the same stack with a layer of HfO₂, less this stack's.", "check_against_measurements": "This method missed its check: for six elements, differences between mean shifts were 0.32 V off, where 0.25 was allowed and predicting no change gives 0.44. That supports a large change's direction, and not its size. The other quantities are unchecked.", "limits": "There is no silicon channel, gate metal or fixed charge, and the layer was put at the interface by hand. The potentials have no explicit long-range electrostatics. PET-MAD's energies favour large dipoles more than r²SCAN's do, so it probably exaggerates differences between layers. The slab's free faces can set its gap. The melt's height is fixed by an assumed volume for each oxide, which the added thickness mostly repeats.", "note": "This is one small glass. Its step scatters from glass to glass by 0.6 to 1.2 V, depending on the layer, so only the mean of many is a prediction. A state's shares are as the DFT code divides it among the atoms, and another division would give other shares.", "zero_of_the_shifts": "The blank only adds HfO₂ to HfO₂, which should shift nothing, yet its vacuum step lies 0.26 ± 0.05 V from that of the stack with no layer, for an unknown cause. So the zero of these shifts is unsure by about that much, and those from the blank were mostly more negative than the measured ones. This layer's mean shift is negative from the blank and positive from the stack with no layer, so the calculation doesn't show which way it moves a threshold.", "threshold_shift_of_all_cells_V": {"mean": -0.148, "standard_error": 0.067, "cells": 127, "mean_from_the_stack_with_no_layer": 0.116}, "r2SCAN": {"vacuum_step_hafnia_less_silica_eV": -1.152, "slab_gap_eV": 4.031, "highest_filled_state_shares": {"O": 0.94, "Si": 0.0, "Hf": 0.05, "Ta": 0.0, "Mg": 0.0}, "lowest_empty_state_shares": {"O": 0.35, "Si": 0.0, "Hf": 0.13, "Ta": 0.52, "Mg": 0.0}, "threshold_shift_V": -0.341, "largest_force_left_eV_per_angstrom": 0.101, "dopants": {"Mg": {"effective_coordination_number": 3.63, "oxygen_bond_angstrom": 1.968, "share_of_its_oxygens_on_Si": 0.38, "share_of_its_oxygens_on_Hf": 0.38}, "Ta": {"effective_coordination_number": 4.73, "oxygen_bond_angstrom": 1.919, "share_of_its_oxygens_on_Si": 0.04, "share_of_its_oxygens_on_Hf": 0.62}}, "Si_O_Si_bridges": 46, "oxygens_on_one_Si": 4, "O_O_bonds": 0}, "HSE06_on_that_structure": {"vacuum_step_hafnia_less_silica_eV": -1.258, "slab_gap_eV": 5.106}, "structure_from_the_learned_potentials": {"cell_angstrom": [10.5, 10.5, 29.0], "elements": "O Si Si O O Si Si O O Si O O Si O O O O O Si O O O O O O O O O Si O O Si O O O Si Si O O O Si O O O Si O O Si O O Si Si Si O Si O O O O Si O O Si Si Si O Si Si O O O O Hf Hf O Hf Hf O O O Hf Hf O O O O O O O O O O Hf O O O Hf Hf Hf O O O O O O Hf O Hf O O O O O O O O O Hf Hf Hf O O O Hf O O O Hf O O Hf Hf Hf O O Hf O O Hf O O Hf O Hf Ta O Ta O O Mg O O O O O O Ta O Mg Ta O O O O O Ta Ta O O", "tags": "1000101111101001001100001010101011101111000010000101110001101010001001101211121122121222121222211212211122211212112222212111111212112122221111221111111111111111111111111", "positions_angstrom": [[9.972, 0.107, 9.645], [2.773, 7.508, 5.909], [5.548, 6.995, 6.713], [3.584, 1.217, 7.654], [2.42, 1.684, 10.061], [3.217, 6.475, 8.419], [9.934, 5.406, 10.524], [8.89, 3.012, 15.038], [4.083, 10.198, 9.93], [4.285, 9.95, 11.56], [7.634, 2.58, 9.093], [2.497, 7.604, 7.509], [2.223, 1.693, 11.683], [8.548, 8.969, 5.751], [0.393, 4.509, 6.488], [9.537, 0.47, 14.079], [6.854, 7.806, 7.225], [10.115, 5.268, 8.851], [3.759, 1.154, 9.263], [3.88, 8.362, 11.825], [9.142, 8.653, 8.321], [6.147, 5.694, 5.952], [2.276, 0.732, 5.522], [8.913, 0.657, 7.288], [0.607, 4.448, 11.217], [10.33, 0.14, 5.144], [0.714, 1.425, 12.215], [8.212, 4.478, 7.195], [10.096, 0.323, 12.59], [4.796, 1.503, 5.372], [8.331, 5.357, 10.881], [2.027, 4.667, 6.441], [3.217, 6.59, 10.014], [7.384, 0.021, 9.463], [5.0, 2.107, 9.64], [0.05, 9.358, 8.742], [6.084, 3.187, 9.182], [3.189, 0.521, 12.285], [8.713, 0.602, 11.772], [0.244, 9.33, 12.343], [6.69, 4.342, 6.652], [7.545, 0.778, 5.028], [4.416, 7.71, 5.757], [2.776, 3.269, 6.032], [8.58, 10.189, 10.463], [5.593, 3.934, 7.794], [2.401, 5.958, 5.474], [9.656, 5.201, 7.303], [9.346, 6.672, 6.692], [6.88, 4.42, 12.859], [8.824, 0.057, 5.756], [1.802, 4.604, 12.353], [10.333, 8.279, 11.18], [0.798, 8.467, 9.848], [1.202, 10.078, 5.849], [2.55, 5.073, 7.93], [4.798, 6.534, 8.073], [10.424, 6.714, 11.395], [3.019, 5.835, 12.381], [6.364, 1.635, 5.785], [6.062, 4.271, 10.33], [6.475, 1.238, 7.367], [6.771, 5.164, 11.447], [3.366, 1.736, 6.139], [7.773, 1.135, 8.35], [0.888, 9.844, 7.44], [4.028, 6.799, 11.411], [8.456, 7.984, 7.017], [6.737, 3.186, 5.54], [5.009, 9.581, 18.188], [8.756, 8.633, 10.89], [1.851, 8.677, 5.256], [4.427, 3.218, 19.942], [4.583, 2.128, 23.546], [1.016, 2.693, 15.671], [7.244, 4.06, 14.768], [1.13, 8.382, 19.846], [2.832, 0.979, 23.97], [2.836, 1.944, 19.803], [0.926, 10.491, 15.71], [2.83, 10.045, 22.443], [6.336, 10.043, 22.441], [5.682, 2.676, 14.821], [4.583, 3.38, 21.965], [2.829, 9.759, 20.086], [6.335, 8.671, 23.911], [9.833, 8.67, 23.922], [8.094, 8.632, 21.96], [1.069, 7.068, 18.1], [2.831, 6.232, 23.972], [6.316, 9.76, 20.335], [4.583, 0.656, 22.156], [9.83, 4.79, 22.447], [8.082, 5.908, 22.152], [6.334, 0.978, 23.969], [7.974, 1.411, 19.28], [8.021, 8.231, 19.939], [4.582, 7.378, 23.543], [2.79, 5.75, 18.346], [1.075, 8.632, 21.96], [8.085, 3.382, 21.963], [9.806, 9.728, 20.355], [6.271, 7.208, 19.902], [2.565, 5.479, 16.274], [1.082, 0.659, 22.154], [2.829, 4.791, 22.45], [4.581, 5.905, 22.157], [1.067, 3.119, 19.83], [7.844, 6.045, 14.778], [6.334, 3.42, 23.918], [10.155, 1.826, 20.381], [8.085, 0.659, 22.151], [9.841, 7.27, 20.0], [6.557, 4.403, 16.768], [1.082, 3.381, 21.967], [2.828, 8.671, 23.911], [6.333, 6.23, 23.97], [8.085, 2.126, 23.545], [6.333, 4.792, 22.446], [6.076, 5.585, 18.463], [4.584, 8.63, 21.96], [4.53, 6.871, 18.079], [6.061, 4.546, 20.142], [5.203, 2.569, 16.808], [4.96, 10.055, 15.164], [5.412, 1.844, 18.923], [10.051, 4.562, 20.216], [8.084, 7.378, 23.542], [1.08, 4.412, 18.115], [9.828, 3.418, 23.921], [0.862, 4.616, 15.837], [2.551, 0.525, 18.281], [1.079, 7.379, 23.544], [2.77, 4.547, 20.206], [9.83, 6.226, 23.972], [9.833, 10.04, 22.445], [9.832, 0.975, 23.972], [1.08, 5.907, 22.156], [4.569, 8.374, 19.788], [0.865, 1.666, 18.289], [8.101, 9.491, 18.41], [10.02, 5.755, 18.661], [2.832, 3.421, 23.922], [1.082, 2.125, 23.549], [8.225, 7.012, 16.285], [5.648, 10.39, 12.224], [6.629, 0.328, 18.527], [2.868, 9.05, 16.99], [2.6, 3.186, 12.256], [5.412, 0.883, 13.846], [1.414, 7.693, 14.943], [2.83, 7.21, 19.912], [8.051, 6.43, 18.25], [9.552, 8.295, 16.226], [5.612, 6.377, 11.533], [3.515, 1.596, 16.942], [4.727, 8.628, 16.213], [9.705, 5.521, 16.592], [2.782, 6.417, 14.423], [9.721, 0.665, 19.008], [6.598, 7.913, 16.498], [6.52, 1.059, 16.813], [4.319, 7.349, 15.011], [0.759, 9.704, 18.32], [9.238, 0.966, 17.071], [10.062, 1.51, 15.555], [1.009, 8.764, 16.326], [1.26, 4.937, 13.856], [4.352, 4.227, 18.128]]}, "structure_after_r2SCAN": {"cell_angstrom": [10.5, 10.5, 29.0], "elements": "O Si Si O O Si Si O O Si O O Si O O O O O Si O O O O O O O O O Si O O Si O O O Si Si O O O Si O O O Si O O Si O O Si Si Si O Si O O O O Si O O Si Si Si O Si Si O O O O Hf Hf O Hf Hf O O O Hf Hf O O O O O O O O O O Hf O O O Hf Hf Hf O O O O O O Hf O Hf O O O O O O O O O Hf Hf Hf O O O Hf O O O Hf O O Hf Hf Hf O O Hf O O Hf O O Hf O Hf Ta O Ta O O Mg O O O O O O Ta O Mg Ta O O O O O Ta Ta O O", "tags": "1000101111101001001100001010101011101111000010000101110001101010001001101211121122121222121222211212211122211212112222212111111212112122221111221111111111111111111111111", "positions_angstrom": [[9.986, 0.104, 9.652], [2.773, 7.508, 5.909], [5.548, 6.995, 6.713], [3.584, 1.217, 7.654], [2.421, 1.626, 10.043], [3.217, 6.475, 8.419], [9.981, 5.373, 10.521], [9.306, 2.969, 14.956], [4.139, 10.171, 9.895], [4.336, 9.922, 11.531], [7.642, 2.581, 9.082], [2.497, 7.604, 7.509], [2.262, 1.626, 11.67], [8.548, 8.969, 5.751], [0.393, 4.509, 6.488], [9.62, 0.345, 14.107], [6.854, 7.806, 7.225], [10.115, 5.268, 8.851], [3.776, 1.127, 9.257], [3.965, 8.329, 11.803], [9.142, 8.653, 8.321], [6.147, 5.694, 5.952], [2.276, 0.732, 5.522], [8.913, 0.657, 7.288], [0.683, 4.434, 11.198], [10.33, 0.14, 5.144], [0.756, 1.39, 12.249], [8.212, 4.478, 7.195], [10.15, 0.267, 12.601], [4.796, 1.503, 5.372], [8.385, 5.303, 10.88], [2.027, 4.667, 6.441], [3.241, 6.581, 10.013], [7.404, 0.032, 9.479], [4.999, 2.104, 9.635], [0.05, 9.358, 8.742], [6.087, 3.183, 9.182], [3.187, 0.418, 12.227], [8.754, 0.574, 11.807], [0.293, 9.286, 12.32], [6.69, 4.342, 6.652], [7.545, 0.778, 5.028], [4.416, 7.71, 5.757], [2.776, 3.269, 6.032], [8.598, 10.185, 10.477], [5.593, 3.934, 7.794], [2.401, 5.958, 5.474], [9.656, 5.201, 7.303], [9.346, 6.672, 6.692], [6.969, 4.401, 12.875], [8.824, 0.057, 5.756], [1.903, 4.55, 12.314], [10.355, 8.248, 11.163], [0.802, 8.446, 9.824], [1.202, 10.078, 5.849], [2.55, 5.073, 7.93], [4.798, 6.534, 8.073], [10.447, 6.687, 11.386], [3.132, 5.764, 12.343], [6.364, 1.635, 5.785], [6.095, 4.239, 10.355], [6.475, 1.238, 7.367], [6.83, 5.13, 11.459], [3.366, 1.736, 6.139], [7.773, 1.135, 8.35], [0.888, 9.844, 7.44], [4.104, 6.773, 11.382], [8.456, 7.984, 7.017], [6.737, 3.186, 5.54], [5.373, 9.414, 18.14], [8.779, 8.626, 10.891], [1.851, 8.677, 5.256], [4.815, 3.074, 19.875], [4.97, 1.94, 23.484], [1.4, 2.505, 15.576], [7.6, 3.948, 14.707], [1.494, 8.217, 19.777], [3.219, 0.791, 23.908], [3.242, 1.78, 19.737], [1.196, 10.343, 15.588], [3.216, 9.857, 22.381], [6.722, 9.856, 22.379], [6.127, 2.467, 14.792], [4.969, 3.192, 21.902], [3.205, 9.582, 20.028], [6.722, 8.483, 23.849], [10.22, 8.482, 23.86], [8.48, 8.444, 21.897], [1.427, 6.901, 18.041], [3.217, 6.044, 23.909], [6.704, 9.585, 20.271], [4.97, 0.468, 22.093], [10.217, 4.602, 22.385], [8.469, 5.72, 22.089], [6.72, 0.791, 23.907], [8.356, 1.226, 19.261], [8.396, 8.061, 19.872], [4.969, 7.19, 23.481], [3.146, 5.574, 18.265], [1.461, 8.444, 21.897], [8.472, 3.194, 21.9], [10.188, 9.553, 20.287], [6.629, 7.052, 19.829], [2.854, 5.303, 16.198], [1.468, 0.471, 22.092], [3.216, 4.603, 22.387], [4.968, 5.718, 22.094], [1.46, 2.941, 19.775], [8.273, 5.908, 14.698], [6.721, 3.232, 23.855], [10.553, 1.645, 20.341], [8.471, 0.471, 22.089], [10.222, 7.097, 19.97], [6.941, 4.28, 16.68], [1.468, 3.193, 21.905], [3.215, 8.483, 23.849], [6.719, 6.042, 23.908], [8.471, 1.938, 23.483], [6.719, 4.604, 22.384], [6.447, 5.462, 18.395], [4.97, 8.443, 21.897], [4.87, 6.726, 18.004], [6.437, 4.402, 20.061], [5.616, 2.402, 16.762], [5.43, 9.796, 15.128], [5.82, 1.696, 18.879], [10.439, 4.375, 20.175], [8.471, 7.19, 23.48], [1.437, 4.236, 18.065], [10.215, 3.23, 23.859], [1.152, 4.403, 15.8], [2.953, 0.365, 18.229], [1.466, 7.191, 23.482], [3.15, 4.376, 20.138], [10.216, 6.038, 23.91], [10.219, 9.852, 22.383], [10.219, 0.787, 23.91], [1.467, 5.719, 22.094], [4.925, 8.202, 19.731], [1.267, 1.505, 18.235], [8.488, 9.325, 18.336], [10.385, 5.585, 18.644], [3.219, 3.233, 23.86], [1.468, 1.937, 23.487], [8.619, 6.823, 16.24], [5.718, 10.374, 12.15], [7.011, 0.156, 18.487], [3.227, 8.921, 16.905], [2.672, 3.121, 12.206], [5.905, 0.664, 13.871], [1.781, 7.622, 14.842], [3.189, 7.034, 19.84], [8.433, 6.276, 18.238], [9.92, 8.125, 16.177], [5.687, 6.358, 11.515], [3.931, 1.428, 16.892], [5.1, 8.399, 16.191], [10.028, 5.339, 16.588], [3.066, 6.262, 14.398], [10.11, 0.513, 18.955], [6.944, 7.646, 16.508], [6.908, 0.871, 16.768], [4.648, 7.122, 15.002], [1.129, 9.554, 18.25], [9.597, 0.955, 17.053], [10.395, 1.379, 15.494], [1.362, 8.634, 16.249], [1.411, 4.847, 13.836], [4.738, 4.078, 18.051]]}, "run_times": ["melt and quench of 2 cells with the learned potential PET-MAD, 64 runs (169 atoms): 2,224 to 4,476 s each on 4 vCPUs (AMD EPYC, Intel Xeon).", "r²SCAN relaxation, 128 runs (169 atoms): 119 to 1,225 s each on 16 vCPUs (AMD EPYC, Intel Xeon).", "HSE06 single point, 4 runs (169 atoms): 440 to 830 s each on 16 vCPUs (AMD EPYC, Intel Xeon)."]}